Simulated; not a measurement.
{"material": "YCu₂ on c-BN(110)", "family": "contacts to nitride semiconductors", "design": {"semiconductor": "c-BN", "face": "(110)", "contact": "YCu2"}, "name": "YCu₂ on c-BN(110)", "semiconductor": "c-BN", "semiconductor_face": "(110)", "contact": "YCu2", "contact_structure": "relaxed from COD 2310298", "contact_space_group": "Imma", "spin": "none, so any magnetic order is left out", "terminating_element": null, "segregated_element": null, "method": "Periodic cells of alternating semiconductor and contact, each with two interfaces and its own orientation of the contact, which takes the strain. The learned potential PET-MAD chose each cell's endings and arrangement. Our DFT code then relaxed all but the semiconductor's middle in r²SCAN (PAW, 480 eV). A barrier joins r²SCAN's Fermi level to the bulk's HSE06 band edges through the electrostatic potential in that middle, with spin–orbit coupling in the valence edge. It and the interface energy are means of the cell's two interfaces. The interface energy is against the bulk semiconductor and the strained contact, whose strain energy is the learned potential's, at the chemical potentials given, which are in the middle of any range that is left free, and against the pure element for any added atoms. That with no reservoir has each cell at the potentials that favour it least, of those that the two crystals allow. A relaxation has settled once its forces are under 0.12 eV/Å and the next step promises under 0.03 eV, or once they are under 0.35 eV/Å and two steps have gained under 0.03 eV.", "check_against_measurements": {"summary": "This method failed its comparison with measurements on such contacts. Against published electron barriers of 13 contacts on GaN and AlN, it was 1.16 eV off (root mean square), though studies of n-type and p-type layers differ by more than that among themselves. Within one study, the difference between two contacts was 1.00 eV off, which is worse than the 0.42 eV of predicting none. AlGaN₂, BN, most compounds and interface energies are unchecked. That comparison came before the search was made to favour stoichiometric faces, and a rerun of most of its cases was still worse than predicting none. The calculated gaps of GaN and AlN are 3.15 and 5.61 eV, against a measured 3.43 (Liu et al., MRS Proceedings) and 6.02 (Physical Review B 82, 075208, 2010). So these values are this method's, and aren't known to be a real contact's.", "properties": {}}, "notes": ["every interface is clean and at 0 K; the search lets the outer 3 to 4 Å of each crystal mix, which for a reactive metal can take up most or all of the contact, as that may be only 11 Å thick", "the search is short and can miss the lowest arrangement, and the barriers have no image lowering or band bending", "the k-mesh is shifted to leave out the zone's centre, so states at a band's very edge aren't sampled; a negative barrier means that the Fermi level lies in the band, and its size is rough", "VASP supplied the band edges' small steps from the k-mesh to the true extrema, and the spin–orbit shift", "in choosing the cells, any more or less N than a stoichiometric face has was priced at whichever end of the semiconductor's range of chemical potentials favours it least"], "electron_barrier_eV": 2.53, "hole_barrier_eV": 3.25, "hse06_band_gap_eV": 5.78, "interface_energy_J_per_m2": 2.93, "interface_energy_with_no_reservoir_J_per_m2": 3.18, "values_are": "means over the cells", "cells_without_a_result": 0, "barrier_standard_error_eV": 0.18, "barrier_standard_error_is": "from the difference between a cell's two interfaces", "chemical_potentials_against_the_elements_eV": {"B": -1.32, "N": -1.32, "Y": -0.39, "Cu": -0.19}, "cells": [{"contact_face": "(101)", "contact_strains_percent": [2.7, -6.4], "area_angstrom2": 55.4, "formula": "B96Cu24N96Y16", "electron_barrier_eV": 2.69, "hole_barrier_eV": 3.09, "interface_energy_J_per_m2": 2.89, "rough_electron_barriers_at_the_semiconductors_upper_and_lower_faces_from_the_field_in_its_middle_eV": [2.97, 2.42], "k_mesh": [6, 4, 1], "largest_force_eV_per_angstrom": 0.199, "relaxation_settled": true, "thickest_mixed_layer_angstrom": 0.3, "contact_atoms": 40, "contact_atoms_over_3.6_angstrom_from_the_semiconductors": 27, "structure_from_the_learned_potential": {"lattice_angstrom": [[-5.11, 0.0, 0.0], [-2.555, -10.84, 0.0], [1.283, 0.122, 34.596]], "species": ["Cu", "Cu", "Cu", "Cu", "Cu", "Cu", "Cu", "Cu", "Y", "Y", "Y", "Y", "N", "N", "N", "N", "N", "N", "B", "B", "B", "B", "B", "B", "N", "N", "N", "B", "N", "N", "B", "B", "B", "B", "B", "N", "N", "N", "N", "N", "N", "N", "B", "B", "B", "B", "B", "B", "B", "B", "N", "N", "N", "B", "B", "N", "N", "B", "B", "N", "N", "N", "N", "N", "N", "N", "B", "B", "B", "B", "B", "B", "N", "N", "N", "N", "N", "N", "B", "B", "B", "B", "B", "B", "N", "N", "N", "N", "N", "N", "B", "B", "B", "B", "B", "B", "N", "N", "N", "N", "N", "N", "B", "B", "B", "B", "B", "B", "N", "N", "N", "N", "N", "N", "B", "B", "B", "B", "B", "B", "N", "N", "N", "N", "N", "N", "B", "B", "B", "B", "B", "B", "N", "N", "N", "N", "N", "N", "B", "B", "B", "B", "B", "B", "N", "B", "B", "N", "B", "N", "N", "B", "N", "B", "N", "B", "N", "B", "B", "N", "N", "N", "B", "B", "N", "N", "B", "B", "B", "B", "N", "B", "N", "N", "N", "B", "B", "N", "B", "N", "B", "B", "N", "B", "N", "N", "B", "N", "N", "N", "B", "B", "B", "B", "B", "N", "B", "B", "N", "N", "N", "N", "N", "Y", "B", "Y", "Y", "Y", "Cu", "Cu", "Cu", "Cu", "Cu", "Cu", "Cu", "Cu", "Y", "Y", "Y", "Y", "Cu", "Cu", "Cu", "Cu", "Cu", "Cu", "Cu", "Cu", "Y", "Y", "Y", "Y"], "cartesian_positions_angstrom": [[-1.714, -0.06, -14.358], [-6.721, -7.577, -14.322], [-3.089, -5.499, -14.224], [-5.398, -2.288, -14.126], [-3.813, -0.752, -13.082], [-1.444, -4.117, -13.009], [-2.7, -9.493, -13.064], [-5.129, -6.176, -12.988], [-5.245, -8.936, -12.249], [-1.265, -1.097, -11.792], [-4.027, -3.844, -11.688], [-2.576, -6.77, -11.647], [-5.112, -8.281, -9.65], [-2.557, -4.566, -9.623], [-2.546, -8.225, -9.604], [-5.131, -1.04, -9.588], [-5.095, -4.528, -9.581], [-2.528, -1.031, -9.58], [-3.837, -5.365, -9.501], [-1.263, -5.218, -9.399], [-3.824, -8.935, -9.381], [-3.83, -1.705, -9.371], [-6.389, -8.927, -9.348], [-1.274, -1.714, -9.261], [-6.377, -6.358, -8.375], [-3.832, -6.38, -8.351], [-3.829, -9.999, -8.33], [-5.102, -7.24, -8.335], [-6.394, -10.014, -8.335], [-3.826, -2.76, -8.305], [-2.553, -7.24, -8.303], [-5.107, -10.87, -8.29], [-2.562, -3.65, -8.29], [-0.005, -0.035, -8.29], [-5.094, -3.647, -8.281], [-1.276, -2.783, -8.277], [-5.115, -8.153, -7.053], [-2.551, -8.148, -7.038], [-2.548, -4.557, -7.035], [-5.099, -4.55, -7.026], [-2.559, -0.925, -7.017], [-5.11, -0.928, -7.018], [-3.827, -5.449, -7.004], [-3.83, -9.042, -6.994], [-6.374, -5.44, -6.994], [-6.389, -9.045, -6.987], [-3.831, -1.817, -6.98], [-1.281, -1.823, -6.959], [-5.106, -7.238, -5.74], [-2.549, -7.237, -5.735], [-6.381, -6.345, -5.753], [-3.83, -6.345, -5.752], [-3.836, -9.946, -5.751], [-2.556, -3.633, -5.734], [-5.107, -3.632, -5.731], [-3.83, -2.729, -5.748], [-6.388, -9.948, -5.748], [-5.11, -10.845, -5.73], [-2.557, -10.848, -5.723], [-1.28, -2.732, -5.735], [-5.11, -8.131, -4.477], [-2.552, -4.523, -4.475], [-2.559, -0.908, -4.475], [-2.553, -8.133, -4.472], [-5.104, -4.522, -4.471], [-5.111, -0.911, -4.467], [-1.272, -5.425, -4.459], [-3.828, -5.428, -4.455], [-3.832, -9.034, -4.456], [-3.834, -1.812, -4.455], [-6.384, -9.035, -4.452], [-1.28, -1.809, -4.451], [-1.278, -2.71, -3.194], [-3.832, -9.936, -3.194], [-3.832, -2.71, -3.194], [-6.387, -9.936, -3.194], [-6.387, -6.323, -3.194], [-3.832, -6.323, -3.194], [0.0, 0.0, -3.194], [-2.555, -7.227, -3.194], [-2.555, 0.0, -3.194], [-5.11, -7.227, -3.194], [-5.11, -3.613, -3.194], [-2.555, -3.613, -3.194], [-5.11, -0.903, -1.916], [-2.555, -8.13, -1.916], [-2.555, -0.903, -1.916], [-5.11, -8.13, -1.916], [-5.11, -4.517, -1.916], [-2.555, -4.517, -1.916], [-6.387, -9.033, -1.916], [-1.278, -5.42, -1.916], [-3.832, -9.033, -1.916], [-3.832, -5.42, -1.916], [-3.832, -1.807, -1.916], [-1.278, -1.807, -1.916], [-6.387, -9.936, -0.639], [-6.387, -6.323, -0.639], [-3.832, -9.936, -0.639], [-3.832, -6.323, -0.639], [-3.832, -2.71, -0.639], [-1.278, -2.71, -0.639], [-5.11, -7.227, -0.639], [-5.11, -3.613, -0.639], [-2.555, -7.227, -0.639], [-2.555, -3.613, -0.639], [-2.555, 0.0, -0.639], [0.0, 0.0, -0.639], [-5.11, -8.13, 0.639], [-5.11, -4.517, 0.639], [-2.555, -8.13, 0.639], [-2.555, -4.517, 0.639], [-2.555, -0.903, 0.639], [-5.11, -0.903, 0.639], [-3.832, -5.42, 0.639], [-3.832, -1.807, 0.639], [-1.278, -5.42, 0.639], [-1.278, -1.807, 0.639], [-3.832, -9.033, 0.639], [-6.387, -9.033, 0.639], [-3.832, -6.323, 1.916], [-3.832, -2.71, 1.916], [-6.387, -6.323, 1.916], [-1.278, -2.71, 1.916], [-3.832, -9.936, 1.916], [-6.387, -9.936, 1.916], [-2.555, -3.613, 1.916], [-2.555, 0.0, 1.916], [-5.11, -3.613, 1.916], [0.0, 0.0, 1.916], [-2.555, -7.227, 1.916], [-5.11, -7.227, 1.916], [-2.555, -4.517, 3.194], [-2.555, -0.903, 3.194], [-5.11, -4.517, 3.194], [-5.11, -0.903, 3.194], [-2.555, -8.13, 3.194], [-5.11, -8.13, 3.194], [-1.278, -1.807, 3.194], [-3.832, -9.033, 3.194], [-3.832, -1.807, 3.194], [-6.387, -9.033, 3.194], [-1.278, -5.42, 3.194], [-3.832, -5.42, 3.194], [-3.838, -9.935, 4.455], [-2.56, -10.842, 4.455], [-5.114, -10.842, 4.455], [-6.393, -9.936, 4.461], [-5.108, -7.218, 4.453], [-1.284, -2.718, 4.47], [-3.84, -2.716, 4.471], [-2.555, -7.218, 4.458], [-3.834, -6.32, 4.474], [-2.562, -3.622, 4.468], [-6.386, -6.322, 4.474], [-5.115, -3.623, 4.469], [-5.122, -0.917, 5.737], [-3.838, -9.022, 5.708], [-6.396, -9.017, 5.704], [-5.118, -8.118, 5.734], [-2.559, -0.92, 5.736], [-2.562, -8.122, 5.729], [-3.84, -1.823, 5.734], [-1.285, -1.833, 5.738], [-2.562, -4.526, 5.767], [-5.119, -4.524, 5.768], [-3.838, -5.423, 5.76], [-1.285, -5.426, 5.764], [-5.111, -10.836, 6.958], [-2.573, -10.828, 6.958], [-3.854, -9.942, 6.976], [-5.115, -7.203, 6.992], [-6.384, -9.946, 6.989], [-1.291, -2.726, 7.032], [-3.845, -2.712, 7.036], [-2.567, -3.638, 7.048], [-2.562, -7.23, 7.046], [-3.839, -6.326, 7.055], [-5.121, -3.638, 7.049], [-6.394, -6.322, 7.067], [-6.413, -8.968, 8.166], [-3.823, -9.019, 8.222], [-2.559, -8.225, 8.239], [-3.841, -1.748, 8.271], [-5.133, -0.891, 8.279], [-2.559, -0.88, 8.288], [-1.296, -1.805, 8.277], [-5.125, -8.156, 8.304], [-5.112, -4.531, 8.367], [-2.565, -4.56, 8.398], [-3.829, -5.454, 8.401], [-1.288, -5.444, 8.425], [-2.578, -10.682, 9.319], [-5.107, -10.658, 9.335], [-5.126, -7.042, 9.36], [-3.842, -2.64, 9.464], [-2.584, -3.502, 9.528], [-5.111, -3.494, 9.529], [-1.303, -2.675, 9.535], [-3.835, -9.969, 9.572], [-6.408, -10.078, 9.713], [-3.904, -6.378, 9.67], [-6.31, -6.339, 9.72], [-2.567, -7.879, 10.612], [-3.86, -3.227, 10.882], [-4.971, -5.537, 11.554], [-1.267, -2.479, 11.786], [-6.21, -10.804, 12.055], [-5.027, -8.291, 12.794], [-3.843, -2.837, 12.916], [-2.399, -4.878, 13.028], [-3.646, -10.458, 12.968], [-3.37, -6.89, 13.81], [-7.144, -8.919, 13.971], [-2.236, -1.472, 14.252], [-5.798, -3.597, 14.283], [-4.755, -0.997, 15.289], [-5.931, -6.362, 15.033], [-4.56, -9.443, 15.466], [-3.256, -4.007, 15.651], [-3.356, -6.838, 16.408], [-2.168, -1.403, 16.735], [-7.07, -8.924, 16.51], [-5.818, -3.493, 16.761], [-3.044, -10.76, 17.782], [-1.766, -5.466, 17.811], [-4.21, -2.071, 17.997], [-5.396, -7.504, 17.719], [-5.571, -10.291, 18.9], [-4.332, -4.928, 18.958], [-2.854, -7.944, 19.091], [-1.607, -2.561, 19.43]]}, "structure_relaxed_in_r2scan": {"lattice_angstrom": [[-5.11, 0.0, 0.0], [-2.555, -10.84, 0.0], [1.258, 0.064, 34.522]], "species": ["Cu", "Cu", "Cu", "Cu", "Cu", "Cu", "Cu", "Cu", "Y", "Y", "Y", "Y", "N", "N", "N", "N", "N", "N", "B", "B", "B", "B", "B", "B", "N", "N", "N", "B", "N", "N", "B", "B", "B", "B", "B", "N", "N", "N", "N", "N", "N", "N", "B", "B", "B", "B", "B", "B", "B", "B", "N", "N", "N", "B", "B", "N", "N", "B", "B", "N", "N", "N", "N", "N", "N", "N", "B", "B", "B", "B", "B", "B", "N", "N", "N", "N", "N", "N", "B", "B", "B", "B", "B", "B", "N", "N", "N", "N", "N", "N", "B", "B", "B", "B", "B", "B", "N", "N", "N", "N", "N", "N", "B", "B", "B", "B", "B", "B", "N", "N", "N", "N", "N", "N", "B", "B", "B", "B", "B", "B", "N", "N", "N", "N", "N", "N", "B", "B", "B", "B", "B", "B", "N", "N", "N", "N", "N", "N", "B", "B", "B", "B", "B", "B", "N", "B", "B", "N", "B", "N", "N", "B", "N", "B", "N", "B", "N", "B", "B", "N", "N", "N", "B", "B", "N", "N", "B", "B", "B", "B", "N", "B", "N", "N", "N", "B", "B", "N", "B", "N", "B", "B", "N", "B", "N", "N", "B", "N", "N", "N", "B", "B", "B", "B", "B", "N", "B", "B", "N", "N", "N", "N", "N", "Y", "B", "Y", "Y", "Y", "Cu", "Cu", "Cu", "Cu", "Cu", "Cu", "Cu", "Cu", "Y", "Y", "Y", "Y", "Cu", "Cu", "Cu", "Cu", "Cu", "Cu", "Cu", "Cu", "Y", "Y", "Y", "Y"], "cartesian_positions_angstrom": [[-1.74, 0.072, -14.237], [-6.702, -7.467, -14.253], [-3.087, -5.44, -14.13], [-5.463, -2.132, -13.996], [-3.74, -0.68, -12.96], [-1.511, -3.985, -12.964], [-2.668, -9.315, -13.016], [-5.165, -6.024, -12.945], [-5.197, -8.712, -12.079], [-1.138, -0.716, -11.586], [-4.114, -3.732, -11.612], [-2.576, -6.67, -11.478], [-5.134, -8.207, -9.631], [-2.567, -4.557, -9.615], [-2.54, -8.136, -9.558], [-5.138, -0.967, -9.538], [-5.104, -4.481, -9.545], [-2.515, -0.958, -9.567], [-3.855, -5.334, -9.533], [-1.263, -5.202, -9.434], [-3.823, -8.981, -9.596], [-3.827, -1.714, -9.543], [-6.401, -8.857, -9.345], [-1.281, -1.645, -9.22], [-6.386, -6.308, -8.344], [-3.847, -6.345, -8.337], [-3.829, -9.939, -8.328], [-5.117, -7.215, -8.36], [-6.392, -9.958, -8.328], [-3.822, -2.715, -8.312], [-2.562, -7.207, -8.323], [-5.094, -10.828, -8.331], [-2.568, -3.618, -8.321], [-0.015, 0.009, -8.313], [-5.087, -3.6, -8.302], [-1.28, -2.74, -8.258], [-5.118, -8.127, -7.044], [-2.554, -8.123, -7.024], [-2.56, -4.526, -7.032], [-5.106, -4.516, -7.012], [-2.553, -0.892, -7.014], [-5.111, -0.899, -7.009], [-3.84, -5.427, -7.028], [-3.835, -9.023, -7.043], [-6.384, -5.411, -7.019], [-6.391, -9.022, -7.006], [-3.827, -1.8, -7.02], [-1.281, -1.8, -6.969], [-5.11, -7.225, -5.757], [-2.557, -7.226, -5.748], [-6.387, -6.323, -5.753], [-3.834, -6.328, -5.75], [-3.833, -9.928, -5.756], [-2.559, -3.62, -5.744], [-5.106, -3.618, -5.74], [-3.831, -2.711, -5.745], [-6.39, -9.931, -5.748], [-5.11, -10.831, -5.745], [-2.558, -10.834, -5.743], [-1.279, -2.712, -5.729], [-5.112, -8.129, -4.476], [-2.556, -4.521, -4.47], [-2.554, -0.901, -4.471], [-2.556, -8.129, -4.47], [-5.11, -4.518, -4.468], [-5.111, -0.901, -4.47], [-1.277, -5.421, -4.468], [-3.834, -5.421, -4.469], [-3.834, -9.032, -4.471], [-3.832, -1.805, -4.467], [-6.388, -9.031, -4.466], [-1.278, -1.805, -4.457], [-1.278, -2.71, -3.194], [-3.832, -9.936, -3.194], [-3.832, -2.71, -3.194], [-6.387, -9.936, -3.194], [-6.387, -6.323, -3.194], [-3.832, -6.323, -3.194], [0.0, 0.0, -3.194], [-2.555, -7.227, -3.194], [-2.555, 0.0, -3.194], [-5.11, -7.227, -3.194], [-5.11, -3.613, -3.194], [-2.555, -3.613, -3.194], [-5.11, -0.903, -1.916], [-2.555, -8.13, -1.916], [-2.555, -0.903, -1.916], [-5.11, -8.13, -1.916], [-5.11, -4.517, -1.916], [-2.555, -4.517, -1.916], [-6.387, -9.033, -1.916], [-1.278, -5.42, -1.916], [-3.832, -9.033, -1.916], [-3.832, -5.42, -1.916], [-3.832, -1.807, -1.916], [-1.278, -1.807, -1.916], [-6.387, -9.936, -0.639], [-6.387, -6.323, -0.639], [-3.832, -9.936, -0.639], [-3.832, -6.323, -0.639], [-3.832, -2.71, -0.639], [-1.278, -2.71, -0.639], [-5.11, -7.227, -0.639], [-5.11, -3.613, -0.639], [-2.555, -7.227, -0.639], [-2.555, -3.613, -0.639], [-2.555, 0.0, -0.639], [0.0, 0.0, -0.639], [-5.11, -8.13, 0.639], [-5.11, -4.517, 0.639], [-2.555, -8.13, 0.639], [-2.555, -4.517, 0.639], [-2.555, -0.903, 0.639], [-5.11, -0.903, 0.639], [-3.832, -5.42, 0.639], [-3.832, -1.807, 0.639], [-1.278, -5.42, 0.639], [-1.278, -1.807, 0.639], [-3.832, -9.033, 0.639], [-6.387, -9.033, 0.639], [-3.832, -6.323, 1.916], [-3.832, -2.71, 1.916], [-6.387, -6.323, 1.916], [-1.278, -2.71, 1.916], [-3.832, -9.936, 1.916], [-6.387, -9.936, 1.916], [-2.555, -3.613, 1.916], [-2.555, 0.0, 1.916], [-5.11, -3.613, 1.916], [0.0, 0.0, 1.916], [-2.555, -7.227, 1.916], [-5.11, -7.227, 1.916], [-2.555, -4.517, 3.194], [-2.555, -0.903, 3.194], [-5.11, -4.517, 3.194], [-5.11, -0.903, 3.194], [-2.555, -8.13, 3.194], [-5.11, -8.13, 3.194], [-1.278, -1.807, 3.194], [-3.832, -9.033, 3.194], [-3.832, -1.807, 3.194], [-6.387, -9.033, 3.194], [-1.278, -5.42, 3.194], [-3.832, -5.42, 3.194], [-3.834, -9.939, 4.455], [-2.557, -10.842, 4.462], [-5.111, -10.842, 4.462], [-6.389, -9.94, 4.457], [-5.11, -7.218, 4.471], [-1.279, -2.719, 4.467], [-3.832, -2.719, 4.467], [-2.554, -7.222, 4.476], [-3.832, -6.321, 4.47], [-2.555, -3.624, 4.484], [-6.387, -6.32, 4.472], [-5.11, -3.622, 4.481], [-5.111, -0.914, 5.733], [-3.83, -9.022, 5.721], [-6.392, -9.022, 5.721], [-5.112, -8.125, 5.736], [-2.556, -0.919, 5.729], [-2.555, -8.128, 5.733], [-3.833, -1.825, 5.741], [-1.279, -1.825, 5.741], [-2.555, -4.526, 5.774], [-5.109, -4.525, 5.767], [-3.829, -5.428, 5.773], [-1.28, -5.426, 5.779], [-5.103, -10.827, 6.958], [-2.563, -10.823, 6.966], [-3.842, -9.937, 6.971], [-5.111, -7.202, 7.004], [-6.377, -9.943, 6.991], [-1.281, -2.708, 7.03], [-3.831, -2.7, 7.03], [-2.556, -3.621, 7.055], [-2.552, -7.229, 7.062], [-3.83, -6.327, 7.055], [-5.11, -3.621, 7.052], [-6.388, -6.322, 7.064], [-6.407, -8.983, 8.214], [-3.812, -9.005, 8.244], [-2.548, -8.209, 8.242], [-3.833, -1.735, 8.278], [-5.119, -0.874, 8.274], [-2.551, -0.864, 8.276], [-1.281, -1.791, 8.304], [-5.116, -8.138, 8.292], [-5.105, -4.52, 8.351], [-2.559, -4.539, 8.388], [-3.819, -5.441, 8.408], [-1.284, -5.431, 8.43], [-2.58, -10.688, 9.353], [-5.098, -10.638, 9.33], [-5.11, -7.022, 9.352], [-3.83, -2.634, 9.451], [-2.578, -3.5, 9.541], [-5.091, -3.498, 9.537], [-1.282, -2.673, 9.527], [-3.83, -9.943, 9.554], [-6.406, -10.03, 9.667], [-3.896, -6.353, 9.669], [-6.29, -6.32, 9.721], [-2.557, -7.84, 10.602], [-3.842, -3.199, 10.866], [-4.93, -5.503, 11.56], [-1.255, -2.454, 11.758], [-6.14, -10.764, 12.043], [-4.968, -8.3, 12.84], [-3.839, -2.761, 12.935], [-2.37, -4.879, 12.998], [-3.589, -10.515, 13.013], [-3.373, -6.851, 13.83], [-7.12, -8.909, 13.965], [-2.19, -1.46, 14.281], [-5.782, -3.59, 14.249], [-4.698, -0.933, 15.33], [-5.941, -6.344, 15.069], [-4.523, -9.422, 15.521], [-3.263, -3.963, 15.627], [-3.373, -6.806, 16.427], [-2.155, -1.373, 16.762], [-7.048, -8.916, 16.528], [-5.822, -3.496, 16.725], [-3.061, -10.731, 17.838], [-1.82, -5.425, 17.824], [-4.248, -2.082, 18.012], [-5.412, -7.496, 17.745], [-5.593, -10.285, 18.964], [-4.377, -4.925, 18.902], [-2.869, -7.936, 19.096], [-1.692, -2.583, 19.408]]}}, {"contact_face": "(013)", "contact_strains_percent": [5.0, -5.5], "area_angstrom2": 46.2, "formula": "B75Cu21N76Y12", "electron_barrier_eV": 2.63, "hole_barrier_eV": 3.15, "interface_energy_J_per_m2": 2.81, "rough_electron_barriers_at_the_semiconductors_upper_and_lower_faces_from_the_field_in_its_middle_eV": [3.25, 2.02], "k_mesh": [6, 4, 1], "largest_force_eV_per_angstrom": 0.12, "relaxation_settled": true, "thickest_mixed_layer_angstrom": 0.5, "contact_atoms": 33, "contact_atoms_over_3.6_angstrom_from_the_semiconductors": 21, "structure_from_the_learned_potential": {"lattice_angstrom": [[-2.555, 3.613, 0.0], [-7.665, -7.227, 0.0], [-1.552, -0.84, 33.007]], "species": ["Y", "Cu", "Y", "Cu", "Cu", "Cu", "Y", "Y", "Cu", "Cu", "N", "N", "N", "N", "N", "B", "B", "B", "B", "B", "N", "N", "N", "N", "B", "B", "B", "B", "N", "B", "N", "N", "N", "N", "N", "B", "B", "B", "B", "B", "N", "N", "N", "N", "B", "B", "B", "B", "B", "N", "N", "N", "N", "N", "N", "B", "B", "B", "B", "B", "N", "N", "N", "N", "N", "B", "B", "B", "B", "B", "N", "N", "N", "N", "N", "B", "B", "B", "B", "B", "N", "N", "N", "N", "N", "B", "B", "B", "B", "B", "N", "N", "N", "N", "N", "B", "B", "B", "B", "B", "N", "N", "N", "N", "N", "B", "B", "B", "B", "B", "N", "N", "N", "N", "N", "B", "B", "B", "B", "B", "B", "B", "N", "N", "N", "B", "N", "B", "N", "B", "B", "B", "N", "B", "N", "N", "N", "B", "B", "N", "B", "B", "N", "N", "B", "N", "N", "B", "N", "B", "B", "B", "B", "N", "N", "N", "N", "B", "N", "Y", "B", "N", "Cu", "Y", "Cu", "Cu", "Y", "Cu", "Cu", "Y", "Cu", "Cu", "Y", "Cu", "Cu", "Y", "Cu", "Cu", "Y", "Cu", "Cu", "Y", "Cu", "Cu"], "cartesian_positions_angstrom": [[-5.965, -3.517, -14.317], [-5.078, -0.695, -14.116], [-8.686, -5.387, -13.762], [-1.41, -1.145, -13.645], [-3.548, -2.338, -13.08], [-8.704, -2.615, -12.835], [-3.332, 0.08, -11.806], [-6.661, -1.127, -11.809], [-2.684, 3.246, -11.65], [-7.196, -4.195, -11.59], [-2.545, 2.599, -9.637], [-5.115, -1.024, -9.627], [-2.574, -0.992, -9.623], [-7.638, -4.611, -9.591], [-5.073, -4.636, -9.568], [-3.838, 1.948, -9.381], [-8.921, -5.294, -9.379], [-3.834, -1.698, -9.363], [-6.369, -5.307, -9.355], [-6.369, -1.726, -9.296], [-1.28, 0.844, -8.356], [-3.843, 0.861, -8.346], [-8.933, -2.785, -8.341], [-3.817, -2.775, -8.336], [0.002, -0.026, -8.312], [-5.101, -0.027, -8.296], [-7.653, -3.653, -8.297], [-2.565, -0.018, -8.304], [-6.367, -2.795, -8.299], [-5.089, -3.653, -8.286], [-2.552, 2.68, -7.044], [-2.557, -0.922, -7.041], [-5.104, -0.935, -7.03], [-7.665, -4.549, -7.029], [-5.111, -4.549, -7.024], [-8.94, -5.443, -6.988], [-3.826, -1.822, -6.985], [-3.834, 1.803, -6.986], [-6.389, -5.445, -6.988], [-6.388, -1.827, -6.966], [-3.834, -2.724, -5.752], [-3.84, 0.891, -5.76], [-8.946, -2.73, -5.756], [-1.281, 0.885, -5.752], [-7.668, -7.24, -5.733], [-2.561, -0.006, -5.73], [-7.667, -3.626, -5.726], [-5.114, -3.622, -5.726], [-5.111, -0.007, -5.728], [-6.391, -2.723, -5.739], [-2.554, 2.704, -4.472], [-2.564, -0.912, -4.474], [-5.115, -4.518, -4.473], [-7.666, -4.526, -4.474], [-5.115, -0.907, -4.473], [-3.84, -1.811, -4.455], [-6.388, -5.427, -4.458], [-8.943, -5.425, -4.455], [-3.833, 1.805, -4.462], [-6.393, -1.807, -4.447], [-6.387, -2.71, -3.194], [-3.832, -2.71, -3.194], [-3.832, 0.903, -3.194], [-1.278, 0.903, -3.194], [-8.942, -2.71, -3.194], [-5.11, 0.0, -3.194], [-2.555, 0.0, -3.194], [-2.555, 3.613, -3.194], [-7.665, -3.613, -3.194], [-5.11, -3.613, -3.194], [-5.11, -0.903, -1.916], [-2.555, -0.903, -1.916], [-2.555, 2.71, -1.916], [-7.665, -4.517, -1.916], [-5.11, -4.517, -1.916], [-3.832, 1.807, -1.916], [-1.278, 1.807, -1.916], [-6.387, -5.42, -1.916], [-6.387, -1.807, -1.916], [-3.832, -1.807, -1.916], [-3.832, 0.903, -0.639], [-1.278, 0.903, -0.639], [-8.942, -2.71, -0.639], [-6.387, -2.71, -0.639], [-3.832, -2.71, -0.639], [-2.555, 3.613, -0.639], [-7.665, -3.613, -0.639], [-5.11, -3.613, -0.639], [-5.11, 0.0, -0.639], [-2.555, 0.0, -0.639], [-2.555, 2.71, 0.639], [-7.665, -4.517, 0.639], [-5.11, -4.517, 0.639], [-5.11, -0.903, 0.639], [-2.555, -0.903, 0.639], [-6.387, -5.42, 0.639], [-6.387, -1.807, 0.639], [-3.832, -1.807, 0.639], [-3.832, 1.807, 0.639], [-1.278, 1.807, 0.639], [-8.942, -2.71, 1.916], [-6.387, -2.71, 1.916], [-3.832, -2.71, 1.916], [-3.832, 0.903, 1.916], [-1.278, 0.903, 1.916], [-5.11, -3.613, 1.916], [-5.11, 0.0, 1.916], [-2.555, 0.0, 1.916], [-2.555, 3.613, 1.916], [-7.665, -3.613, 1.916], [-5.11, -4.517, 3.194], [-5.11, -0.903, 3.194], [-2.555, -0.903, 3.194], [-2.555, 2.71, 3.194], [-7.665, -4.517, 3.194], [-3.832, -1.807, 3.194], [-3.832, 1.807, 3.194], [-1.278, 1.807, 3.194], [-6.387, -5.42, 3.194], [-6.387, -1.807, 3.194], [-7.66, -3.601, 4.436], [-5.096, -3.598, 4.44], [-8.946, -2.711, 4.456], [-3.826, -2.706, 4.466], [-6.382, -2.701, 4.463], [-0.008, -0.005, 4.455], [-1.281, 0.894, 4.466], [-5.103, 0.001, 4.477], [-3.834, 0.905, 4.491], [-2.565, -0.008, 4.496], [-6.39, -5.404, 5.671], [-6.374, -1.78, 5.699], [-7.67, -4.508, 5.717], [-8.952, -5.417, 5.693], [-5.119, -4.519, 5.716], [-2.558, 2.71, 5.746], [-5.095, -0.927, 5.752], [-3.824, -1.826, 5.778], [-3.844, 1.794, 5.79], [-2.558, -0.907, 5.807], [-7.664, -3.584, 6.956], [-5.107, -3.563, 6.949], [-3.846, -2.785, 6.964], [-8.945, -2.732, 6.984], [-7.664, -7.235, 7.014], [-6.411, -2.71, 7.015], [-1.264, 0.9, 7.022], [-5.128, -0.029, 7.065], [-3.843, 0.903, 7.115], [-2.576, -0.006, 7.113], [-6.399, -5.287, 7.992], [-8.904, -5.23, 8.022], [-6.433, -1.602, 8.074], [-7.633, -4.563, 8.245], [-2.46, 2.711, 8.294], [-5.191, -4.584, 8.331], [-5.28, -0.887, 8.383], [-3.763, 1.878, 8.436], [-2.398, -0.753, 8.453], [-3.746, -2.53, 9.264], [-2.753, -0.046, 9.7], [-3.669, 1.049, 9.777], [-9.842, -3.493, 10.029], [-6.646, -4.175, 10.407], [-1.693, -1.17, 11.078], [-6.586, -1.568, 11.415], [-1.514, 1.49, 11.994], [-8.707, -2.8, 12.05], [-4.774, -3.027, 12.225], [-4.238, -0.198, 12.159], [-7.009, -4.345, 13.286], [-1.64, -1.171, 13.498], [-6.806, -1.643, 14.211], [-3.665, -2.334, 14.311], [-2.634, 0.844, 14.57], [-9.698, -3.36, 14.745], [-4.634, -0.334, 15.487], [-7.039, -4.277, 15.763], [-1.972, -1.272, 16.514], [-1.479, 1.688, 16.581], [-7.977, -2.219, 16.878], [-4.756, -3.028, 17.0], [-10.058, -3.458, 17.699], [-4.623, -0.38, 18.03]]}, "structure_relaxed_in_r2scan": {"lattice_angstrom": [[-2.555, 3.613, 0.0], [-7.665, -7.227, 0.0], [-1.492, -0.829, 32.923]], "species": ["Y", "Cu", "Y", "Cu", "Cu", "Cu", "Y", "Y", "Cu", "Cu", "N", "N", "N", "N", "N", "B", "B", "B", "B", "B", "N", "N", "N", "N", "B", "B", "B", "B", "N", "B", "N", "N", "N", "N", "N", "B", "B", "B", "B", "B", "N", "N", "N", "N", "B", "B", "B", "B", "B", "N", "N", "N", "N", "N", "N", "B", "B", "B", "B", "B", "N", "N", "N", "N", "N", "B", "B", "B", "B", "B", "N", "N", "N", "N", "N", "B", "B", "B", "B", "B", "N", "N", "N", "N", "N", "B", "B", "B", "B", "B", "N", "N", "N", "N", "N", "B", "B", "B", "B", "B", "N", "N", "N", "N", "N", "B", "B", "B", "B", "B", "N", "N", "N", "N", "N", "B", "B", "B", "B", "B", "B", "B", "N", "N", "N", "B", "N", "B", "N", "B", "B", "B", "N", "B", "N", "N", "N", "B", "B", "N", "B", "B", "N", "N", "B", "N", "N", "B", "N", "B", "B", "B", "B", "N", "N", "N", "N", "B", "N", "Y", "B", "N", "Cu", "Y", "Cu", "Cu", "Y", "Cu", "Cu", "Y", "Cu", "Cu", "Y", "Cu", "Cu", "Y", "Cu", "Cu", "Y", "Cu", "Cu", "Y", "Cu", "Cu"], "cartesian_positions_angstrom": [[-6.017, -3.365, -14.236], [-5.176, -0.512, -14.083], [-8.69, -5.298, -13.653], [-1.433, -1.057, -13.614], [-3.63, -2.143, -13.074], [-8.723, -2.492, -12.719], [-3.298, 0.147, -11.651], [-6.696, -0.886, -11.704], [-2.728, 3.318, -11.546], [-7.19, -4.027, -11.504], [-2.543, 2.671, -9.585], [-5.127, -0.967, -9.602], [-2.593, -0.906, -9.574], [-7.64, -4.555, -9.546], [-5.086, -4.584, -9.528], [-3.853, 1.921, -9.544], [-8.931, -5.26, -9.417], [-3.84, -1.651, -9.4], [-6.376, -5.278, -9.393], [-6.38, -1.735, -9.356], [-1.277, 0.892, -8.34], [-3.848, 0.906, -8.33], [-8.936, -2.731, -8.325], [-3.831, -2.724, -8.328], [-0.002, -0.001, -8.342], [-5.108, 0.013, -8.336], [-7.657, -3.614, -8.31], [-2.573, 0.017, -8.335], [-6.374, -2.75, -8.278], [-5.095, -3.623, -8.303], [-2.557, 2.705, -7.036], [-2.56, -0.898, -7.028], [-5.111, -0.906, -7.031], [-7.666, -4.525, -7.017], [-5.102, -4.528, -7.01], [-8.945, -5.423, -7.015], [-3.829, -1.798, -7.009], [-3.841, 1.809, -7.034], [-6.387, -5.422, -7.005], [-6.381, -1.815, -6.99], [-3.83, -2.715, -5.75], [-3.835, 0.902, -5.753], [-8.942, -2.719, -5.748], [-1.282, 0.895, -5.752], [-7.668, -7.234, -5.754], [-2.561, -0.004, -5.749], [-7.666, -3.623, -5.74], [-5.107, -3.62, -5.738], [-5.106, -0.003, -5.749], [-6.386, -2.72, -5.735], [-2.556, 2.708, -4.475], [-2.556, -0.906, -4.47], [-5.109, -4.52, -4.468], [-7.665, -4.521, -4.468], [-5.11, -0.905, -4.471], [-3.832, -1.807, -4.467], [-6.387, -5.423, -4.465], [-8.944, -5.423, -4.469], [-3.833, 1.805, -4.471], [-6.386, -1.809, -4.461], [-6.387, -2.71, -3.194], [-3.832, -2.71, -3.194], [-3.832, 0.903, -3.194], [-1.278, 0.903, -3.194], [-8.942, -2.71, -3.194], [-5.11, 0.0, -3.194], [-2.555, 0.0, -3.194], [-2.555, 3.613, -3.194], [-7.665, -3.613, -3.194], [-5.11, -3.613, -3.194], [-5.11, -0.903, -1.916], [-2.555, -0.903, -1.916], [-2.555, 2.71, -1.916], [-7.665, -4.517, -1.916], [-5.11, -4.517, -1.916], [-3.832, 1.807, -1.916], [-1.278, 1.807, -1.916], [-6.387, -5.42, -1.916], [-6.387, -1.807, -1.916], [-3.832, -1.807, -1.916], [-3.832, 0.903, -0.639], [-1.278, 0.903, -0.639], [-8.942, -2.71, -0.639], [-6.387, -2.71, -0.639], [-3.832, -2.71, -0.639], [-2.555, 3.613, -0.639], [-7.665, -3.613, -0.639], [-5.11, -3.613, -0.639], [-5.11, 0.0, -0.639], [-2.555, 0.0, -0.639], [-2.555, 2.71, 0.639], [-7.665, -4.517, 0.639], [-5.11, -4.517, 0.639], [-5.11, -0.903, 0.639], [-2.555, -0.903, 0.639], [-6.387, -5.42, 0.639], [-6.387, -1.807, 0.639], [-3.832, -1.807, 0.639], [-3.832, 1.807, 0.639], [-1.278, 1.807, 0.639], [-8.942, -2.71, 1.916], [-6.387, -2.71, 1.916], [-3.832, -2.71, 1.916], [-3.832, 0.903, 1.916], [-1.278, 0.903, 1.916], [-5.11, -3.613, 1.916], [-5.11, 0.0, 1.916], [-2.555, 0.0, 1.916], [-2.555, 3.613, 1.916], [-7.665, -3.613, 1.916], [-5.11, -4.517, 3.194], [-5.11, -0.903, 3.194], [-2.555, -0.903, 3.194], [-2.555, 2.71, 3.194], [-7.665, -4.517, 3.194], [-3.832, -1.807, 3.194], [-3.832, 1.807, 3.194], [-1.278, 1.807, 3.194], [-6.387, -5.42, 3.194], [-6.387, -1.807, 3.194], [-7.662, -3.607, 4.455], [-5.1, -3.599, 4.457], [-8.946, -2.714, 4.455], [-3.827, -2.708, 4.46], [-6.388, -2.703, 4.46], [-0.008, -0.008, 4.473], [-1.278, 0.9, 4.47], [-5.106, 0.002, 4.484], [-3.832, 0.903, 4.489], [-2.563, -0.008, 4.505], [-6.383, -5.41, 5.697], [-6.38, -1.776, 5.713], [-7.658, -4.508, 5.719], [-8.944, -5.412, 5.722], [-5.126, -4.512, 5.716], [-2.556, 2.709, 5.749], [-5.098, -0.915, 5.748], [-3.829, -1.818, 5.793], [-3.847, 1.801, 5.804], [-2.556, -0.9, 5.803], [-7.648, -3.589, 6.991], [-5.102, -3.559, 6.982], [-3.84, -2.768, 6.97], [-8.927, -2.724, 6.988], [-7.657, -7.218, 7.029], [-6.404, -2.691, 7.019], [-1.26, 0.917, 7.03], [-5.121, -0.012, 7.069], [-3.839, 0.921, 7.111], [-2.576, 0.015, 7.122], [-6.398, -5.329, 8.072], [-8.914, -5.229, 8.056], [-6.438, -1.571, 8.069], [-7.636, -4.56, 8.248], [-2.464, 2.74, 8.301], [-5.185, -4.539, 8.31], [-5.288, -0.865, 8.385], [-3.756, 1.912, 8.442], [-2.408, -0.73, 8.446], [-3.72, -2.495, 9.271], [-2.75, -0.008, 9.694], [-3.672, 1.084, 9.782], [-9.858, -3.334, 9.978], [-6.708, -4.065, 10.355], [-1.654, -1.038, 11.088], [-6.581, -1.46, 11.389], [-1.538, 1.624, 11.963], [-8.72, -2.668, 12.021], [-4.792, -2.928, 12.201], [-4.246, -0.086, 12.139], [-7.034, -4.211, 13.235], [-1.621, -1.064, 13.502], [-6.832, -1.508, 14.154], [-3.66, -2.184, 14.282], [-2.634, 0.939, 14.559], [-9.71, -3.239, 14.722], [-4.666, -0.206, 15.478], [-7.03, -4.147, 15.718], [-1.952, -1.147, 16.521], [-1.468, 1.831, 16.588], [-7.98, -2.086, 16.824], [-4.753, -2.874, 16.934], [-10.059, -3.306, 17.712], [-4.587, -0.269, 18.03]]}}, {"contact_face": "(110)", "contact_strains_percent": [-0.1, -5.1], "area_angstrom2": 55.4, "formula": "B90Cu32N90Y17", "electron_barrier_eV": 2.38, "hole_barrier_eV": 3.4, "interface_energy_J_per_m2": 3.27, "k_mesh": [4, 4, 1], "largest_force_eV_per_angstrom": 0.23, "relaxation_settled": true, "thickest_mixed_layer_angstrom": 0.0, "contact_atoms": 49, "contact_atoms_over_3.6_angstrom_from_the_semiconductors": 38, "structure_from_the_learned_potential": {"lattice_angstrom": [[0.0, 7.227, 0.0], [-7.665, 0.0, 0.0], [3.045, 0.503, 36.113]], "species": ["Y", "Y", "Cu", "Cu", "Cu", "Cu", "Y", "Y", "Y", "Cu", "N", "N", "N", "N", "N", "N", "B", "B", "B", "B", "B", "B", "N", "N", "N", "N", "B", "B", "N", "B", "N", "B", "B", "B", "N", "N", "N", "N", "N", "N", "B", "B", "B", "B", "B", "B", "N", "N", "N", "N", "N", "N", "B", "B", "B", "B", "B", "B", "N", "N", "N", "N", "N", "N", "B", "B", "B", "B", "B", "B", "N", "N", "N", "N", "N", "N", "B", "B", "B", "B", "B", "B", "N", "N", "N", "N", "N", "N", "B", "B", "B", "B", "B", "B", "N", "N", "N", "N", "N", "N", "B", "B", "B", "B", "B", "B", "N", "N", "N", "N", "N", "N", "B", "B", "B", "B", "B", "B", "N", "N", "N", "N", "N", "N", "B", "B", "B", "B", "B", "B", "B", "B", "N", "B", "B", "N", "B", "N", "N", "N", "B", "N", "N", "B", "N", "N", "B", "B", "N", "N", "B", "B", "N", "B", "B", "B", "B", "B", "B", "B", "N", "N", "N", "N", "N", "N", "B", "B", "N", "B", "B", "B", "B", "N", "N", "N", "N", "N", "B", "B", "B", "B", "B", "B", "N", "N", "N", "N", "N", "N", "Cu", "Cu", "Cu", "Y", "Y", "Cu", "Cu", "Cu", "Cu", "Y", "Y", "Cu", "Cu", "Cu", "Cu", "Y", "Y", "Cu", "Cu", "Cu", "Cu", "Y", "Y", "Cu", "Cu", "Cu", "Cu", "Y", "Y", "Cu", "Cu", "Cu", "Cu", "Y", "Y", "Cu", "Cu", "Cu", "Cu"], "cartesian_positions_angstrom": [[-3.339, 0.51, -13.101], [-7.116, 4.292, -12.786], [-4.34, 3.348, -11.97], [-0.691, 1.92, -12.164], [-0.52, 6.77, -11.751], [-4.941, 5.847, -11.649], [-6.079, 1.166, -10.768], [-2.445, 5.012, -10.405], [-2.488, 1.502, -10.188], [-6.836, 5.469, -10.107], [-6.398, 4.451, -8.348], [-6.378, 0.819, -8.346], [-3.82, 4.463, -8.314], [-1.277, 4.442, -8.305], [-3.837, 0.825, -8.302], [-1.288, 0.832, -8.282], [-2.56, 3.618, -8.226], [-2.559, 0.02, -8.15], [-0.011, 0.132, -8.126], [-5.093, 3.801, -8.093], [-5.099, 0.131, -8.081], [-0.008, 3.778, -8.065], [-5.109, 2.677, -7.077], [-5.104, 6.282, -7.055], [-7.668, 2.669, -7.068], [-7.669, 6.296, -7.062], [-3.815, 5.385, -7.021], [-6.389, 1.805, -7.028], [-2.556, 2.656, -7.035], [-6.391, 5.422, -7.015], [-2.553, 6.262, -7.025], [-1.288, 5.39, -7.028], [-3.821, 1.784, -7.018], [-1.291, 1.777, -7.004], [-6.384, 0.899, -5.759], [-6.389, 4.505, -5.751], [-3.843, 4.494, -5.746], [-3.828, 0.894, -5.748], [-1.276, 4.505, -5.751], [-1.277, 0.888, -5.742], [-2.557, 3.6, -5.728], [-7.665, 0.008, -5.718], [-5.111, 3.606, -5.714], [-5.102, 0.009, -5.714], [-2.552, -0.014, -5.716], [-0.006, 3.615, -5.713], [-5.11, 6.318, -4.482], [0.003, 2.698, -4.48], [-5.109, 2.693, -4.474], [-7.661, 6.314, -4.482], [-2.554, 6.31, -4.471], [-2.554, 2.7, -4.473], [-1.277, 5.415, -4.459], [-3.83, 5.415, -4.462], [-6.383, 5.421, -4.458], [-3.826, 1.802, -4.456], [-6.385, 1.803, -4.461], [-1.28, 1.802, -4.457], [-1.278, 4.517, -3.194], [-1.278, 0.903, -3.194], [-6.387, 4.517, -3.194], [-6.387, 0.903, -3.194], [-3.832, 4.517, -3.194], [-3.832, 0.903, -3.194], [0.0, 0.0, -3.194], [0.0, 3.613, -3.194], [-5.11, 0.0, -3.194], [-5.11, 3.613, -3.194], [-2.555, 0.0, -3.194], [-2.555, 3.613, -3.194], [0.0, 6.323, -1.916], [0.0, 2.71, -1.916], [-5.11, 6.323, -1.916], [-5.11, 2.71, -1.916], [-2.555, 6.323, -1.916], [-2.555, 2.71, -1.916], [-6.387, 1.807, -1.916], [-6.387, 5.42, -1.916], [-3.832, 1.807, -1.916], [-3.832, 5.42, -1.916], [-1.278, 1.807, -1.916], [-1.278, 5.42, -1.916], [-6.387, 0.903, -0.639], [-6.387, 4.517, -0.639], [-3.832, 0.903, -0.639], [-3.832, 4.517, -0.639], [-1.278, 0.903, -0.639], [-1.278, 4.517, -0.639], [-5.11, 3.613, -0.639], [-5.11, 7.227, -0.639], [-2.555, 3.613, -0.639], [-2.555, 7.227, -0.639], [0.0, 3.613, -0.639], [0.0, 7.227, -0.639], [-5.11, 2.71, 0.639], [-5.11, 6.323, 0.639], [-2.555, 2.71, 0.639], [-2.555, 6.323, 0.639], [-7.665, 2.71, 0.639], [-7.665, 6.323, 0.639], [-3.832, 5.42, 0.639], [-3.832, 1.807, 0.639], [-1.278, 5.42, 0.639], [-1.278, 1.807, 0.639], [-6.387, 5.42, 0.639], [-6.387, 1.807, 0.639], [-3.832, 4.517, 1.916], [-3.832, 0.903, 1.916], [-1.278, 4.517, 1.916], [-1.278, 0.903, 1.916], [-6.387, 4.517, 1.916], [-6.387, 0.903, 1.916], [-2.555, 0.0, 1.916], [-2.555, 3.613, 1.916], [0.0, 0.0, 1.916], [0.0, 3.613, 1.916], [-5.11, 0.0, 1.916], [-5.11, 3.613, 1.916], [-2.555, 6.323, 3.194], [-2.555, 2.71, 3.194], [0.0, 6.323, 3.194], [0.0, 2.71, 3.194], [-5.11, 6.323, 3.194], [-5.11, 2.71, 3.194], [-1.278, 1.807, 3.194], [-1.278, 5.42, 3.194], [-6.387, 1.807, 3.194], [-6.387, 5.42, 3.194], [-3.832, 1.807, 3.194], [-3.832, 5.42, 3.194], [-5.109, 0.005, 4.462], [-5.119, 3.619, 4.461], [-3.834, 0.906, 4.471], [-2.557, 0.008, 4.454], [-0.003, 3.619, 4.459], [-6.394, 4.516, 4.47], [-2.563, 3.616, 4.463], [-3.842, 4.513, 4.472], [-6.392, 0.9, 4.473], [-1.285, 4.509, 4.468], [-7.669, 0.003, 4.462], [-1.279, 0.902, 4.473], [-5.123, 6.315, 5.749], [-3.837, 1.808, 5.725], [-2.556, 6.314, 5.736], [-2.56, 2.702, 5.743], [-1.278, 1.806, 5.73], [-6.395, 5.41, 5.732], [0.001, 2.704, 5.745], [-5.112, 2.706, 5.744], [-3.837, 5.418, 5.733], [-6.387, 1.803, 5.737], [0.001, 6.314, 5.742], [-1.275, 5.414, 5.726], [-5.121, -0.002, 6.982], [-2.563, -0.006, 6.972], [-5.108, 3.612, 6.986], [-7.664, 3.615, 6.99], [-2.56, 3.609, 6.991], [0.003, -0.014, 6.99], [-1.277, 0.877, 7.016], [-3.846, 0.89, 7.01], [-6.381, 4.505, 7.029], [-6.392, 0.9, 7.038], [-1.28, 4.504, 7.017], [-3.839, 4.509, 7.025], [-3.835, 1.796, 8.271], [-1.275, 1.791, 8.269], [-2.563, 2.653, 8.28], [-6.392, 5.398, 8.3], [-6.391, 1.804, 8.311], [-1.289, 5.392, 8.3], [-3.826, 5.401, 8.305], [-7.667, 6.27, 8.319], [-5.108, 6.28, 8.327], [-2.555, 6.289, 8.32], [-0.004, 2.672, 8.326], [-5.11, 2.688, 8.339], [-5.098, 0.142, 9.331], [-2.538, 0.154, 9.336], [-5.106, 3.778, 9.406], [-7.662, 0.059, 9.448], [-0.032, 3.714, 9.45], [-2.578, 3.608, 9.487], [-3.823, 0.82, 9.585], [-1.317, 4.462, 9.567], [-6.376, 0.816, 9.586], [-3.831, 4.474, 9.593], [-1.266, 0.84, 9.596], [-6.403, 4.449, 9.607], [-1.219, 2.399, 11.05], [-3.595, 2.106, 11.154], [-7.02, 5.598, 11.169], [-2.574, 4.844, 11.746], [-6.457, 1.189, 11.964], [0.003, 3.769, 12.72], [-3.863, 0.33, 12.826], [-0.514, 6.315, 13.13], [-4.473, 2.831, 13.219], [-1.712, 1.863, 13.894], [-5.524, 5.442, 13.92], [-6.576, 2.686, 14.623], [-2.665, 6.279, 14.488], [-3.379, 3.954, 15.085], [-7.246, 0.315, 15.053], [-4.469, 1.135, 15.764], [-0.631, 4.766, 15.749], [-1.711, 0.289, 16.478], [-5.52, 3.911, 16.501], [-6.172, 6.287, 16.923], [-2.326, 2.67, 16.927], [-3.392, 5.442, 17.661], [-7.233, 1.836, 17.659], [-4.449, 2.673, 18.363], [-0.631, 6.284, 18.342], [-1.265, 3.916, 18.803], [-5.084, 0.284, 18.778], [-2.307, 1.143, 19.546], [-6.164, 4.782, 19.54], [-7.252, 0.249, 20.234], [-3.393, 3.896, 20.247], [-4.028, 6.278, 20.684], [-0.222, 2.73, 20.714], [-1.298, 5.367, 21.433], [-5.136, 1.816, 21.273], [-2.448, 2.675, 22.222], [-6.128, 6.27, 22.152], [-6.857, 3.895, 22.8], [-3.132, 0.3, 22.63]]}, "structure_relaxed_in_r2scan": {"lattice_angstrom": [[0.0, 7.227, 0.0], [-7.665, 0.0, 0.0], [2.93, 0.553, 36.047]], "species": ["Y", "Y", "Cu", "Cu", "Cu", "Cu", "Y", "Y", "Y", "Cu", "N", "N", "N", "N", "N", "N", "B", "B", "B", "B", "B", "B", "N", "N", "N", "N", "B", "B", "N", "B", "N", "B", "B", "B", "N", "N", "N", "N", "N", "N", "B", "B", "B", "B", "B", "B", "N", "N", "N", "N", "N", "N", "B", "B", "B", "B", "B", "B", "N", "N", "N", "N", "N", "N", "B", "B", "B", "B", "B", "B", "N", "N", "N", "N", "N", "N", "B", "B", "B", "B", "B", "B", "N", "N", "N", "N", "N", "N", "B", "B", "B", "B", "B", "B", "N", "N", "N", "N", "N", "N", "B", "B", "B", "B", "B", "B", "N", "N", "N", "N", "N", "N", "B", "B", "B", "B", "B", "B", "N", "N", "N", "N", "N", "N", "B", "B", "B", "B", "B", "B", "B", "B", "N", "B", "B", "N", "B", "N", "N", "N", "B", "N", "N", "B", "N", "N", "B", "B", "N", "N", "B", "B", "N", "B", "B", "B", "B", "B", "B", "B", "N", "N", "N", "N", "N", "N", "B", "B", "N", "B", "B", "B", "B", "N", "N", "N", "N", "N", "B", "B", "B", "B", "B", "B", "N", "N", "N", "N", "N", "N", "Cu", "Cu", "Cu", "Y", "Y", "Cu", "Cu", "Cu", "Cu", "Y", "Y", "Cu", "Cu", "Cu", "Cu", "Y", "Y", "Cu", "Cu", "Cu", "Cu", "Y", "Y", "Cu", "Cu", "Cu", "Cu", "Y", "Y", "Cu", "Cu", "Cu", "Cu", "Y", "Y", "Cu", "Cu", "Cu", "Cu"], "cartesian_positions_angstrom": [[-3.364, 0.519, -13.098], [-7.18, 4.228, -12.726], [-4.394, 3.301, -11.982], [-0.607, 1.743, -12.268], [-0.504, 6.668, -11.767], [-5.01, 5.777, -11.709], [-6.032, 1.099, -10.749], [-2.563, 5.156, -10.289], [-2.401, 1.602, -10.166], [-6.819, 5.54, -10.039], [-6.4, 4.485, -8.314], [-6.374, 0.863, -8.335], [-3.84, 4.495, -8.281], [-1.278, 4.467, -8.285], [-3.841, 0.865, -8.293], [-1.264, 0.868, -8.267], [-2.566, 3.6, -8.298], [-2.555, -0.03, -8.309], [-0.005, 0.141, -8.16], [-5.097, 3.822, -8.088], [-5.089, 0.171, -8.08], [-0.02, 3.801, -8.069], [-5.112, 2.714, -7.054], [-5.11, 6.318, -7.04], [-7.664, 2.703, -7.047], [-7.664, 6.319, -7.048], [-3.814, 5.416, -7.051], [-6.385, 1.835, -7.058], [-2.557, 2.678, -7.029], [-6.392, 5.45, -7.033], [-2.553, 6.294, -7.031], [-1.291, 5.415, -7.055], [-3.818, 1.805, -7.058], [-1.292, 1.793, -7.049], [-6.383, 0.918, -5.754], [-6.388, 4.525, -5.744], [-3.829, 4.516, -5.738], [-3.842, 0.902, -5.746], [-1.277, 4.514, -5.742], [-1.274, 0.898, -5.741], [-2.554, 3.6, -5.754], [-7.665, 0.013, -5.74], [-5.102, 3.63, -5.728], [-5.109, 0.008, -5.726], [-2.557, -0.005, -5.76], [-0.005, 3.624, -5.724], [-5.111, 6.321, -4.468], [-0.001, 2.709, -4.471], [-5.11, 2.71, -4.475], [-7.664, 6.326, -4.474], [-2.553, 6.324, -4.473], [-2.555, 2.705, -4.468], [-1.281, 5.419, -4.472], [-3.825, 5.419, -4.47], [-6.39, 5.424, -4.468], [-3.828, 1.803, -4.473], [-6.388, 1.811, -4.471], [-1.282, 1.801, -4.472], [-1.278, 4.517, -3.194], [-1.278, 0.903, -3.194], [-6.387, 4.517, -3.194], [-6.387, 0.903, -3.194], [-3.832, 4.517, -3.194], [-3.832, 0.903, -3.194], [0.0, 0.0, -3.194], [0.0, 3.613, -3.194], [-5.11, 0.0, -3.194], [-5.11, 3.613, -3.194], [-2.555, 0.0, -3.194], [-2.555, 3.613, -3.194], [0.0, 6.323, -1.916], [0.0, 2.71, -1.916], [-5.11, 6.323, -1.916], [-5.11, 2.71, -1.916], [-2.555, 6.323, -1.916], [-2.555, 2.71, -1.916], [-6.387, 1.807, -1.916], [-6.387, 5.42, -1.916], [-3.832, 1.807, -1.916], [-3.832, 5.42, -1.916], [-1.278, 1.807, -1.916], [-1.278, 5.42, -1.916], [-6.387, 0.903, -0.639], [-6.387, 4.517, -0.639], [-3.832, 0.903, -0.639], [-3.832, 4.517, -0.639], [-1.278, 0.903, -0.639], [-1.278, 4.517, -0.639], [-5.11, 3.613, -0.639], [-5.11, 7.227, -0.639], [-2.555, 3.613, -0.639], [-2.555, 7.227, -0.639], [0.0, 3.613, -0.639], [0.0, 7.227, -0.639], [-5.11, 2.71, 0.639], [-5.11, 6.323, 0.639], [-2.555, 2.71, 0.639], [-2.555, 6.323, 0.639], [-7.665, 2.71, 0.639], [-7.665, 6.323, 0.639], [-3.832, 5.42, 0.639], [-3.832, 1.807, 0.639], [-1.278, 5.42, 0.639], [-1.278, 1.807, 0.639], [-6.387, 5.42, 0.639], [-6.387, 1.807, 0.639], [-3.832, 4.517, 1.916], [-3.832, 0.903, 1.916], [-1.278, 4.517, 1.916], [-1.278, 0.903, 1.916], [-6.387, 4.517, 1.916], [-6.387, 0.903, 1.916], [-2.555, 0.0, 1.916], [-2.555, 3.613, 1.916], [0.0, 0.0, 1.916], [0.0, 3.613, 1.916], [-5.11, 0.0, 1.916], [-5.11, 3.613, 1.916], [-2.555, 6.323, 3.194], [-2.555, 2.71, 3.194], [0.0, 6.323, 3.194], [0.0, 2.71, 3.194], [-5.11, 6.323, 3.194], [-5.11, 2.71, 3.194], [-1.278, 1.807, 3.194], [-1.278, 5.42, 3.194], [-6.387, 1.807, 3.194], [-6.387, 5.42, 3.194], [-3.832, 1.807, 3.194], [-3.832, 5.42, 3.194], [-5.11, 0.0, 4.467], [-5.111, 3.616, 4.469], [-3.832, 0.903, 4.466], [-2.554, -0.0, 4.466], [0.003, 3.611, 4.472], [-6.387, 4.518, 4.471], [-2.554, 3.616, 4.466], [-3.834, 4.518, 4.471], [-6.387, 0.902, 4.469], [-1.274, 4.514, 4.467], [-7.666, 0.0, 4.47], [-1.279, 0.904, 4.468], [-5.11, 6.321, 5.748], [-3.834, 1.812, 5.736], [-2.551, 6.324, 5.749], [-2.555, 2.71, 5.737], [-1.274, 1.809, 5.742], [-6.391, 5.419, 5.75], [0.004, 2.709, 5.752], [-5.11, 2.715, 5.751], [-3.829, 5.421, 5.749], [-6.387, 1.806, 5.748], [0.001, 6.322, 5.748], [-1.273, 5.414, 5.747], [-5.117, 0.009, 7.001], [-2.552, 0.014, 6.996], [-5.108, 3.631, 7.018], [-7.669, 3.618, 7.027], [-2.552, 3.614, 7.014], [0.003, -0.007, 7.033], [-1.271, 0.9, 7.011], [-3.84, 0.908, 7.008], [-6.387, 4.516, 7.026], [-6.388, 0.909, 7.026], [-1.28, 4.518, 7.022], [-3.827, 4.526, 7.024], [-3.83, 1.836, 8.288], [-1.27, 1.801, 8.304], [-2.558, 2.688, 8.278], [-6.404, 5.417, 8.331], [-6.389, 1.822, 8.338], [-1.274, 5.414, 8.337], [-3.825, 5.423, 8.341], [-7.663, 6.304, 8.32], [-5.109, 6.309, 8.324], [-2.549, 6.32, 8.321], [-0.003, 2.695, 8.323], [-5.11, 2.721, 8.331], [-5.097, 0.169, 9.35], [-2.53, 0.205, 9.324], [-5.114, 3.796, 9.445], [-7.639, 0.023, 9.584], [-0.031, 3.708, 9.512], [-2.571, 3.618, 9.511], [-3.817, 0.866, 9.554], [-1.313, 4.482, 9.561], [-6.354, 0.873, 9.564], [-3.832, 4.5, 9.582], [-1.268, 0.872, 9.572], [-6.412, 4.479, 9.601], [-1.26, 2.397, 11.007], [-3.628, 2.14, 11.158], [-7.187, 5.728, 11.123], [-2.632, 4.843, 11.741], [-6.489, 1.194, 11.922], [-0.012, 3.794, 12.654], [-3.935, 0.29, 12.77], [-0.579, 6.33, 13.137], [-4.531, 2.796, 13.228], [-1.765, 1.866, 13.809], [-5.553, 5.433, 13.883], [-6.656, 2.703, 14.591], [-2.768, 6.314, 14.474], [-3.416, 3.959, 15.025], [-7.263, 0.35, 14.975], [-4.516, 1.192, 15.753], [-0.692, 4.809, 15.657], [-1.756, 0.32, 16.421], [-5.616, 3.932, 16.46], [-6.237, 6.333, 16.86], [-2.349, 2.716, 16.875], [-3.454, 5.458, 17.575], [-7.298, 1.868, 17.639], [-4.531, 2.736, 18.318], [-0.714, 6.303, 18.285], [-1.344, 3.947, 18.765], [-5.145, 0.281, 18.694], [-2.4, 1.147, 19.482], [-6.253, 4.836, 19.506], [-7.38, 0.217, 20.199], [-3.5, 3.898, 20.221], [-4.125, 6.289, 20.634], [-0.334, 2.764, 20.659], [-1.407, 5.359, 21.432], [-5.276, 1.8, 21.127], [-2.666, 2.672, 22.226], [-6.31, 6.275, 22.172], [-6.964, 3.864, 22.802], [-3.26, 0.308, 22.544]]}}, {"contact_face": "(112)", "contact_strains_percent": [-5.1, -5.9], "area_angstrom2": 36.9, "formula": "B56Cu15N57Y9", "electron_barrier_eV": 2.43, "hole_barrier_eV": 3.35, "interface_energy_J_per_m2": 2.74, "rough_electron_barriers_at_the_semiconductors_upper_and_lower_faces_from_the_field_in_its_middle_eV": [2.18, 2.69], "k_mesh": [6, 4, 1], "largest_force_eV_per_angstrom": 0.335, "relaxation_settled": true, "thickest_mixed_layer_angstrom": 0.0, "contact_atoms": 24, "contact_atoms_over_3.6_angstrom_from_the_semiconductors": 15, "structure_from_the_learned_potential": {"lattice_angstrom": [[-5.11, 0.0, 0.0], [-2.555, -7.227, 0.0], [2.437, 0.529, 30.737]], "species": ["Cu", "Cu", "Y", "Cu", "Cu", "Y", "Y", "N", "B", "N", "N", "N", "N", "B", "B", "B", "N", "N", "N", "B", "B", "B", "B", "N", "B", "N", "N", "N", "N", "B", "B", "B", "N", "N", "N", "B", "B", "N", "B", "B", "N", "N", "N", "N", "B", "B", "B", "B", "N", "N", "N", "N", "B", "B", "B", "B", "N", "N", "N", "N", "B", "B", "B", "B", "N", "N", "N", "N", "B", "B", "B", "B", "N", "N", "N", "N", "B", "B", "B", "B", "N", "N", "N", "N", "B", "B", "B", "B", "B", "B", "N", "B", "B", "N", "N", "N", "B", "B", "B", "N", "N", "B", "N", "N", "N", "B", "B", "B", "B", "N", "N", "N", "B", "B", "B", "B", "N", "N", "N", "N", "Cu", "Y", "Y", "Cu", "Cu", "Cu", "Cu", "Y", "Cu", "Y", "Cu", "Cu", "Y", "Cu", "Cu", "Y", "Cu"], "cartesian_positions_angstrom": [[-5.978, -5.407, -12.874], [-5.036, -3.224, -12.253], [-2.587, -1.086, -12.112], [-2.656, -4.01, -12.005], [-2.625, -6.548, -11.789], [-5.034, -5.499, -10.256], [-5.144, -1.577, -9.983], [-2.554, -0.607, -9.905], [-2.556, -0.056, -8.445], [-1.256, -2.857, -8.343], [-3.859, -2.85, -8.338], [-6.369, -6.328, -8.296], [-3.832, -6.341, -8.298], [-2.542, -6.976, -8.083], [-2.558, -3.488, -8.069], [-5.11, -3.535, -8.013], [-5.112, -0.939, -7.089], [-2.556, -0.971, -7.087], [-2.554, -4.559, -7.028], [-6.378, -5.45, -7.005], [-3.838, -5.456, -7.005], [-1.284, -1.819, -7.0], [-3.83, -1.817, -7.002], [-5.109, -4.576, -6.992], [-5.109, -7.247, -5.752], [-3.841, -2.72, -5.741], [-1.276, -2.728, -5.744], [-3.83, -6.349, -5.745], [-6.388, -6.347, -5.747], [-2.56, -3.619, -5.706], [-2.553, -7.222, -5.702], [-5.111, -3.62, -5.686], [-2.558, -0.911, -4.483], [-2.553, -4.527, -4.473], [-5.112, -0.908, -4.476], [-3.833, -1.804, -4.446], [-3.832, -5.43, -4.452], [-5.11, -4.528, -4.465], [-6.384, -5.431, -4.451], [-1.279, -1.805, -4.451], [-6.387, -6.323, -3.194], [-3.832, -6.323, -3.194], [-3.832, -2.71, -3.194], [-1.278, -2.71, -3.194], [-5.11, -3.613, -3.194], [-2.555, -3.613, -3.194], [-2.555, 0.0, -3.194], [0.0, 0.0, -3.194], [-5.11, -4.517, -1.916], [-2.555, -4.517, -1.916], [-2.555, -0.903, -1.916], [-5.11, -0.903, -1.916], [-3.832, -1.807, -1.916], [-1.278, -1.807, -1.916], [-3.832, -5.42, -1.916], [-6.387, -5.42, -1.916], [-3.832, -2.71, -0.639], [-1.278, -2.71, -0.639], [-3.832, -6.323, -0.639], [-6.387, -6.323, -0.639], [-2.555, 0.0, -0.639], [0.0, 0.0, -0.639], [-2.555, -3.613, -0.639], [-5.11, -3.613, -0.639], [-2.555, -0.903, 0.639], [-5.11, -0.903, 0.639], [-2.555, -4.517, 0.639], [-5.11, -4.517, 0.639], [-3.832, -5.42, 0.639], [-6.387, -5.42, 0.639], [-1.278, -1.807, 0.639], [-3.832, -1.807, 0.639], [-3.832, -6.323, 1.916], [-6.387, -6.323, 1.916], [-1.278, -2.71, 1.916], [-3.832, -2.71, 1.916], [-2.555, -3.613, 1.916], [-5.11, -3.613, 1.916], [0.0, 0.0, 1.916], [-2.555, 0.0, 1.916], [-2.555, -4.517, 3.194], [-5.11, -4.517, 3.194], [-5.11, -0.903, 3.194], [-2.555, -0.903, 3.194], [-1.278, -1.807, 3.194], [-3.832, -1.807, 3.194], [-6.387, -5.42, 3.194], [-3.832, -5.42, 3.194], [-2.553, -7.227, 4.452], [-5.109, -7.224, 4.455], [-3.834, -2.715, 4.465], [-2.554, -3.623, 4.458], [-5.111, -3.624, 4.459], [-3.83, -6.326, 4.477], [-6.39, -6.326, 4.477], [-1.278, -2.716, 4.474], [-3.834, -1.811, 5.69], [-1.28, -1.808, 5.71], [-3.832, -5.425, 5.721], [-2.559, -0.914, 5.748], [-5.112, -0.911, 5.75], [-6.387, -5.43, 5.732], [-5.112, -4.539, 5.757], [-2.553, -4.534, 5.763], [-3.835, -2.768, 6.999], [-5.118, -7.23, 7.022], [-5.118, -3.639, 7.018], [-2.545, -7.23, 7.03], [-2.551, -3.627, 7.032], [-1.28, -2.746, 7.049], [-3.834, -6.368, 7.085], [-6.385, -6.359, 7.074], [-3.839, -1.712, 7.998], [-1.278, -1.673, 8.087], [-3.826, -5.258, 8.129], [-6.39, -5.325, 8.269], [-2.565, -4.531, 8.289], [-5.095, -4.523, 8.309], [-2.582, -1.028, 8.318], [-5.089, -1.028, 8.328], [-2.46, -5.176, 10.211], [-3.791, -0.521, 10.391], [-5.102, -4.062, 10.673], [-1.209, -1.615, 11.449], [-4.059, -6.448, 11.518], [-2.699, -3.355, 12.149], [-4.481, -1.912, 13.038], [-6.993, -5.872, 13.107], [-4.394, -4.901, 13.531], [-1.965, -0.763, 13.948], [-6.178, -3.378, 14.143], [-4.537, -0.566, 15.362], [-3.637, -3.13, 15.62], [-3.649, -6.098, 15.772], [-1.073, -2.25, 16.441], [-6.2, -5.203, 16.512], [-2.698, -0.574, 17.145]]}, "structure_relaxed_in_r2scan": {"lattice_angstrom": [[-5.11, 0.0, 0.0], [-2.555, -7.227, 0.0], [2.491, 0.533, 30.745]], "species": ["Cu", "Cu", "Y", "Cu", "Cu", "Y", "Y", "N", "B", "N", "N", "N", "N", "B", "B", "B", "N", "N", "N", "B", "B", "B", "B", "N", "B", "N", "N", "N", "N", "B", "B", "B", "N", "N", "N", "B", "B", "N", "B", "B", "N", "N", "N", "N", "B", "B", "B", "B", "N", "N", "N", "N", "B", "B", "B", "B", "N", "N", "N", "N", "B", "B", "B", "B", "N", "N", "N", "N", "B", "B", "B", "B", "N", "N", "N", "N", "B", "B", "B", "B", "N", "N", "N", "N", "B", "B", "B", "B", "B", "B", "N", "B", "B", "N", "N", "N", "B", "B", "B", "N", "N", "B", "N", "N", "N", "B", "B", "B", "B", "N", "N", "N", "B", "B", "B", "B", "N", "N", "N", "N", "Cu", "Y", "Y", "Cu", "Cu", "Cu", "Cu", "Y", "Cu", "Y", "Cu", "Cu", "Y", "Cu", "Cu", "Y", "Cu"], "cartesian_positions_angstrom": [[-6.028, -5.418, -12.898], [-5.027, -3.247, -12.346], [-2.605, -1.015, -12.076], [-2.608, -3.951, -12.02], [-2.654, -6.528, -11.754], [-5.071, -5.425, -10.257], [-5.133, -1.708, -9.964], [-2.558, -0.605, -9.882], [-2.558, -0.021, -8.435], [-1.273, -2.759, -8.263], [-3.844, -2.758, -8.264], [-6.384, -6.311, -8.312], [-3.834, -6.314, -8.308], [-2.553, -6.938, -8.073], [-2.559, -3.405, -8.069], [-5.112, -3.597, -8.2], [-5.107, -0.885, -7.067], [-2.55, -0.918, -7.064], [-2.557, -4.51, -7.034], [-6.377, -5.414, -7.04], [-3.845, -5.415, -7.038], [-1.284, -1.79, -7.048], [-3.819, -1.788, -7.05], [-5.111, -4.547, -7.006], [-5.111, -7.23, -5.773], [-3.834, -2.701, -5.741], [-1.266, -2.702, -5.74], [-3.833, -6.323, -5.738], [-6.386, -6.319, -5.736], [-2.551, -3.596, -5.726], [-2.553, -7.205, -5.721], [-5.105, -3.611, -5.74], [-2.556, -0.905, -4.475], [-2.554, -4.516, -4.471], [-5.111, -0.905, -4.471], [-3.832, -1.806, -4.473], [-3.834, -5.418, -4.468], [-5.107, -4.514, -4.467], [-6.382, -5.415, -4.466], [-1.28, -1.806, -4.473], [-6.387, -6.323, -3.194], [-3.832, -6.323, -3.194], [-3.832, -2.71, -3.194], [-1.278, -2.71, -3.194], [-5.11, -3.613, -3.194], [-2.555, -3.613, -3.194], [-2.555, 0.0, -3.194], [0.0, 0.0, -3.194], [-5.11, -4.517, -1.916], [-2.555, -4.517, -1.916], [-2.555, -0.903, -1.916], [-5.11, -0.903, -1.916], [-3.832, -1.807, -1.916], [-1.278, -1.807, -1.916], [-3.832, -5.42, -1.916], [-6.387, -5.42, -1.916], [-3.832, -2.71, -0.639], [-1.278, -2.71, -0.639], [-3.832, -6.323, -0.639], [-6.387, -6.323, -0.639], [-2.555, 0.0, -0.639], [0.0, 0.0, -0.639], [-2.555, -3.613, -0.639], [-5.11, -3.613, -0.639], [-2.555, -0.903, 0.639], [-5.11, -0.903, 0.639], [-2.555, -4.517, 0.639], [-5.11, -4.517, 0.639], [-3.832, -5.42, 0.639], [-6.387, -5.42, 0.639], [-1.278, -1.807, 0.639], [-3.832, -1.807, 0.639], [-3.832, -6.323, 1.916], [-6.387, -6.323, 1.916], [-1.278, -2.71, 1.916], [-3.832, -2.71, 1.916], [-2.555, -3.613, 1.916], [-5.11, -3.613, 1.916], [0.0, 0.0, 1.916], [-2.555, 0.0, 1.916], [-2.555, -4.517, 3.194], [-5.11, -4.517, 3.194], [-5.11, -0.903, 3.194], [-2.555, -0.903, 3.194], [-1.278, -1.807, 3.194], [-3.832, -1.807, 3.194], [-6.387, -5.42, 3.194], [-3.832, -5.42, 3.194], [-2.557, -7.22, 4.47], [-5.114, -7.218, 4.468], [-3.833, -2.712, 4.462], [-2.553, -3.617, 4.467], [-5.111, -3.621, 4.47], [-3.834, -6.32, 4.481], [-6.392, -6.32, 4.478], [-1.275, -2.713, 4.474], [-3.829, -1.793, 5.7], [-1.273, -1.789, 5.728], [-3.828, -5.417, 5.761], [-2.551, -0.891, 5.74], [-5.106, -0.889, 5.745], [-6.389, -5.424, 5.769], [-5.112, -4.527, 5.743], [-2.55, -4.517, 5.743], [-3.833, -2.74, 6.978], [-5.117, -7.205, 7.059], [-5.117, -3.623, 7.036], [-2.544, -7.198, 7.064], [-2.549, -3.609, 7.042], [-1.276, -2.715, 7.029], [-3.836, -6.342, 7.092], [-6.382, -6.332, 7.079], [-3.829, -1.683, 7.966], [-1.275, -1.678, 8.122], [-3.833, -5.262, 8.231], [-6.399, -5.298, 8.328], [-2.57, -4.5, 8.255], [-5.107, -4.48, 8.283], [-2.578, -0.998, 8.295], [-5.077, -1.008, 8.301], [-2.486, -5.213, 10.164], [-3.756, -0.46, 10.323], [-5.111, -4.078, 10.622], [-1.207, -1.604, 11.392], [-4.053, -6.424, 11.522], [-2.707, -3.313, 12.13], [-4.464, -1.816, 12.991], [-6.951, -5.851, 13.077], [-4.381, -4.883, 13.521], [-1.914, -0.725, 13.954], [-6.155, -3.341, 14.114], [-4.497, -0.503, 15.362], [-3.624, -3.084, 15.578], [-3.61, -6.029, 15.733], [-1.046, -2.199, 16.414], [-6.175, -5.164, 16.526], [-2.663, -0.527, 17.134]]}}], "notes_on_the_results": {"notes": ["the search could add or remove atoms at the chemical potentials given, as if from a reservoir, and the interface energy includes what that gained; had the two crystals been their only source, with pure elements left over, the same cells would give 3.18 J/m², or less if those elements reacted in turn"]}, "run_times": ["structure search with the learned potential PET-MAD, 4 runs (137 to 232 atoms): 692 to 1,095 s each on 16 vCPUs (AMD EPYC, Intel Xeon).", "r²SCAN relaxation in our DFT code, 4 runs (137 to 232 atoms): 401 to 1,939 s each on 16 vCPUs (AMD EPYC, Intel Xeon).", "r²SCAN single point in our DFT code (232 atoms): 3,278 s on 16 vCPUs (Intel Xeon).", "r²SCAN single point in our DFT code, 3 runs (137 to 229 atoms): 208 to 221 s each on 16 vCPUs (AMD EPYC, Intel Xeon)."]}